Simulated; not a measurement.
{"formula": "CoSe2", "space_group": "Pa-3", "property": "sound speeds, the Debye temperature, and rough estimates of the thermal conductivity", "method": {"name": "Christoffel's equation for sound, starting from the crystal as relaxed in revPBE+D3", "program": "dft", "run_in": "revPBE+D3", "by_quantity": ["Debye temperature, longitudinal speed of sound, transverse speed of sound: revPBE+D3, from the elastic constants"], "in_general": "The elastic constants, from strained cells in the ground state's own method, give the speeds and the Debye temperature. Cahill's model gives the conductivity of a glass, and Slack's formula a rough one for the crystal, with no scattering calculated and the anharmonicity guessed from Poisson's ratio. In our test on 51 measured crystals, with r²SCAN's elastic constants, Slack's was typically off by a factor of 2.6, either way. The ground state's own program gives the stresses. Our own scripts fit the elastic constants to them, and apply the published formulas.", "caveats": ["The ground state's runs didn't search the filling of the open d or f shell, so a state of lower energy, perhaps with a gap, may have been missed."]}, "values": {"longitudinal_sound_speed_of_a_polycrystal_in_km/s": 5.35, "shear_sound_speed_of_a_polycrystal_in_km/s": 3.21, "Debye_mean_of_the_sound_speeds_in_km/s": 3.54, "highest_sound_speed_in_any_direction_in_km/s": 5.61, "lowest_sound_speed_in_any_direction_in_km/s": 3.01, "acoustic_impedance_of_a_polycrystal_in_MRayl": 40.8, "Debye_temperature_from_the_elastic_constants_in_K": 420, "least_lattice_thermal_conductivity_at_300_K_by_Cahill's_model_in_W/(m_K)": 0.93, "lattice_thermal_conductivity_at_300_K_by_Slack's_formula_in_W/(m_K)": null}, "structure": {"cell": {"a": 5.74}, "sites": [["Co", "4a", 0, 0, 0], ["Se", "8c", 0.3728, 0.3728, 0.3728]], "relaxed_in": "revPBE+D3", "starting_structure": "a measured one from the Crystallography Open Database"}, "notes_on_the_results": {"notes": ["Sound, from the elastic constants by the DFT code's revPBE+D3: in a polycrystal 5.35 km/s lengthwise and 3.21 in shear, from a bulk modulus of 114 GPa, a shear modulus of 78.4 GPa and a density of 7.62 g/cm³. Its acoustic impedance is 40.8 MRayl.", "The three waves' speeds in km/s are 5.61, 3.01 and 3.01 along a. Over all directions they range from 3.01 to 5.61.", "Debye temperature: 420 K, from a mean speed of 3.54 km/s, which is over the single crystal's directions and weights the slowest waves most.", "Cahill's model gives 0.93 W/(m K) at 300 K for the conductivity that its lattice would have as a glass, which is roughly the least that it could have.", "In revPBE+D3 it is a metal, whose electrons carry and scatter heat, so Slack's estimate is left out."]}, "run_times": {"this_calculation": ["revPBE+D3 relaxation in a fixed cell for the elastic constants, 3 runs (12 atoms, 12×12×12 k-mesh, spin-polarised): from 41 s (1 step) to 16 min (4 steps) on 16 vCPUs, summing to 30 min.", "revPBE+D3 relaxation in a fixed cell for the elastic constants, with its SCF unconverged (12 atoms, 12×12×12 k-mesh, spin-polarised): 11 min on 16 vCPUs (AMD EPYC).", "Together these used 11 vCPU-hours."]}}